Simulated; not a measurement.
{"formula": "NiAl2O4", "space_group": "Imma", "property": "lattice thermal conductivity", "of": {"temperature_K": 300}, "method": {"name": "harmonic phonons by finite displacements in r²SCAN+U", "program": "Our DFT code for the forces and phonopy 4.13 for the interpolation, with our own scripts for the force constants and sums", "known_error": "In our tests of r²SCAN, 11 of 136 crystals with a measured structure had an imaginary mode, and in 7 crystals whose lowest mode was at 20i to 73i cm⁻¹, VASP's lay within 9 cm⁻¹ of it."}, "notes": ["Wavevectors q are in the reciprocal axes of the conventional cell.", "The remaining notes are on the crystal's structure and ground state.", "In our tests on oxides of divalent Mn or Ni, the gap in r²SCAN with a U was mostly too narrow, by up to 1.8 eV.", "r²SCAN+U can choose the wrong magnetic order, or give one to a crystal that really has none."], "caution": "The crystal's structure or ground state is in some doubt; see the notes after the results.", "values": {"conductivity_W_per_m_K": null}, "structure": {"cell": {"a": 5.693, "b": 5.859, "c": 7.938}, "sites": [["Ni", "4e", 0, 0.25, 0.634], ["Al", "4a", 0, 0, 0], ["Al", "4c", 0.25, 0.25, 0.25], ["O", "8h", 0, 0.0357, 0.2382], ["O", "8i", 0.2213, 0.25, 0.0096]], "relaxed_in": "r²SCAN+U (U = 2.4 eV on Ni)", "starting_structure": "a calculated one from the Materials Project"}, "ground_state": {"method": "r²SCAN+U", "program": "our DFT code", "energy_above_hull_meV_per_atom": 61, "magnetic_order": "antiferromagnetic"}, "notes_on_the_results": {"notes": ["No conductivity was calculated, since the Boltzmann equation needs every phonon to be real.", "There are imaginary modes at 1 of the 5 wavevectors that were calculated. The lowest calculated mode is 125i cm⁻¹ at the zone-boundary point q = (0, 0, 1). It has 65% of its kinetic energy on O, 22% on Al and 13% on Ni, and moves the atoms mostly along b. O moves furthest. So the crystal would distort at 0 K, unless zero-point motion prevents it. Heat can make such a structure stable, which harmonic phonons can't show.", "The remaining notes are on the crystal's structure and ground state.", "The crystal's relaxation began in space group Fd-3m with 14 atoms in the primitive cell, and didn't keep that symmetry.", "The crystal lies 61 meV per atom above another structure of this formula, one from OQMD in space group P4_122."]}, "run_times": {"this_property": ["Our DFT code, r²SCAN+U single point, 66 runs (spin-polarised): from 11 s (28 atoms, 64 k-points) to 84 s (56 atoms, 32 k-points) on 16 vCPUs (AMD EPYC), summing to 54 min.", "Our DFT code, PBEsol+U single point (28 atoms, 36 k-points, spin-polarised): 12 s on 4 vCPUs (AMD EPYC).", "Our DFT code, PBEsol+U single point (28 atoms, 150 k-points, spin-polarised): 11 s on 16 vCPUs (AMD EPYC).", "Our DFT code, PBEsol+U relaxation (28 atoms, 36 k-points, spin-polarised, 6 steps): 9 s on 16 vCPUs (AMD EPYC).", "Our DFT code, PBEsol+U single point with band energies, 3 runs (28 atoms, 150 k-points, spin-polarised): from 9 s (bands at 25 k-points) to 19 s (bands at 72 k-points) on 16 vCPUs (AMD EPYC), summing to 39 s.", "Our DFT code, PBEsol+U DFPT permittivity and Born charges with their ground state (28 atoms, 36 k-points, 144-point k-mesh for the field's response in a reduced basis, spin-polarised): 2.5 min on 16 vCPUs (AMD EPYC).", "phonopy, phonon spectrum and thermal properties from given force constants (14 atoms): 7 s on 4 vCPUs (AMD EPYC).", "phonopy, phonon density of states from given force constants (14 atoms): 4 s on 4 vCPUs (AMD EPYC).", "Together these used 15 vCPU-hours."]}}